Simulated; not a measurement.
{"formula": "LaRhGa", "space_group": "Pnma", "property": "Bader charges", "method": {"name": "r²SCAN, with Bader's analysis of the density", "program": "our DFT code", "known_error": "In our tests on over 100 crystals, our DFT code's and VASP's mean charges of an element differed by 0.01 e in the median, and by about 0.3 e at most, in perchlorates, where our DFT code's match a calculation with all the electrons."}, "notes": ["A Bader charge is not an oxidation state: in a salt it's usually smaller, and in an alloy it also counts how the atoms share the space.", "Our own script averages the atoms' charges, and gives any maximum of the density on a bond between two like atoms of a non-metal or metalloid to those atoms.", "Electrons between the atoms, as in an electride, count as an atom's unless the density has a maximum there."], "caution": "The crystal's structure or ground state is in some doubt; see the notes after the results.", "values": {"mean_charges_e": {"La": 1.33, "Rh": -1.17, "Ga": -0.16}, "mean_basin_volumes_Å3": {"La": 21.9, "Rh": 22.7, "Ga": 17.9}}, "structure": {"cell": {"a": 7.483, "b": 4.729, "c": 7.063}, "sites": [["La", "4c", 0.0358, 0.25, 0.1824], ["Rh", "4c", 0.3489, 0.25, 0.9325], ["Ga", "4c", 0.1854, 0.25, 0.6106]], "relaxed_in": "r²SCAN", "starting_structure": "a calculated one from the Alexandria database"}, "ground_state": {"method": "r²SCAN", "program": "our DFT code", "energy_above_hull_meV_per_atom": 0, "magnetic_order": "none"}, "notes_on_the_results": {"notes": ["The remaining notes are on the crystal's structure and ground state.", "Learned potentials relaxed some other structures of this formula and put them higher, and DFT didn't calculate them, so one may still be lower."]}, "run_times": {"this_property": ["Our DFT code, r²SCAN single point with Bader charges (12 atoms, 350 k-points): 48 s on 4 vCPUs (AMD EPYC)."]}}